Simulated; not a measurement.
{"formula": "Ca2ZnO3", "space_group": "Immm", "property": "infrared spectrum", "method": {"name": "r²SCAN, from the harmonic vibrations at Γ and the Born charges", "program": "dft", "known_error": "In our tests of r²SCAN on 200 measured infrared and Raman lines of 41 crystals, half of the frequencies were within 1.6% and nine in ten within 7%, soft ones worst, but no intensity was compared with a measurement."}, "notes": ["By symmetry, the optical modes are 2Ag + 2B2g + 2B3g, seen in Raman spectra alone; and 3B1u + 3B2u + 3B3u, seen in infrared spectra alone.", "Only a few kinds of bond are examined in naming a mode's motion, so it may also stretch others.", "The lines are at their harmonic, transverse frequencies, and a negative one is imaginary. Stability away from Γ wasn't calculated. Intensities are areas, averaged over directions and for a mole of the formula as it's written. A relative one has the largest as 100, and is null where symmetry forbids the line. Brackets give the direction of the field that is absorbed. Only the main shares of the kinetic energy are given.", "The remaining notes are on the crystal's structure and ground state.", "The gap in r²SCAN is typically 20 to 30% too narrow, by our tests."], "caution": "Some of these results are doubtful; see the notes after them.", "values": {"infrared_active_lines": 9, "strongest_line_cm-1": null, "as_calculated_for_the_unstable_structure": {"strongest_line_cm-1": 282, "its_intensity_km_per_mol": 937, "total_intensity_km_per_mol": 4174, "highest_polar_longitudinal_frequency_cm-1": 593, "lines": [{"frequency_cm-1": -126, "symmetry": "B2u (∥ b)", "relative_intensity": 58, "raman_active": false, "kinetic_energy": "O 52%, Zn 46%", "motion": "stretches Zn–O"}, {"frequency_cm-1": 102, "symmetry": "B3u (∥ a)", "relative_intensity": 16, "raman_active": false, "kinetic_energy": "Zn 66%, Ca 21%", "motion": "stretches Zn–O"}, {"frequency_cm-1": 187, "symmetry": "B2g", "relative_intensity": null, "raman_active": true, "kinetic_energy": "O 66%, Ca 34%", "motion": "stretches Zn–O"}, {"frequency_cm-1": 209, "symmetry": "B1u (∥ c)", "relative_intensity": 28, "raman_active": false, "kinetic_energy": "Zn 63%, O 26%", "motion": "stretches Zn–O"}, {"frequency_cm-1": 238, "symmetry": "B2g", "relative_intensity": null, "raman_active": true, "kinetic_energy": "Ca 66%, O 34%", "motion": "stretches Ca–O"}, {"frequency_cm-1": 249, "symmetry": "B2u (∥ b)", "relative_intensity": 46, "raman_active": false, "kinetic_energy": "Ca 49%, O 32%, Zn 19%"}, {"frequency_cm-1": 256, "symmetry": "B3u (∥ a)", "relative_intensity": 98, "raman_active": false, "kinetic_energy": "O 71%, Ca 29%", "motion": "stretches Ca–O and Zn–O"}, {"frequency_cm-1": 269, "symmetry": "B3g", "relative_intensity": null, "raman_active": true, "kinetic_energy": "Ca 91%"}, {"frequency_cm-1": 282, "symmetry": "B1u (∥ c)", "relative_intensity": 100, "raman_active": false, "kinetic_energy": "O 54%, Ca 43%", "motion": "stretches Ca–O"}, {"frequency_cm-1": 321, "symmetry": "Ag", "relative_intensity": null, "raman_active": true, "kinetic_energy": "Ca 100%"}, {"frequency_cm-1": 398, "symmetry": "B3g", "relative_intensity": null, "raman_active": true, "kinetic_energy": "O 91%", "motion": "stretches Ca–O"}, {"frequency_cm-1": 408, "symmetry": "B2u (∥ b)", "relative_intensity": 43, "raman_active": false, "kinetic_energy": "O 91%", "motion": "stretches Ca–O"}, {"frequency_cm-1": 423, "symmetry": "Ag", "relative_intensity": null, "raman_active": true, "kinetic_energy": "O 100%", "motion": "stretches Zn–O and Ca–O"}, {"frequency_cm-1": 428, "symmetry": "B3u (∥ a)", "relative_intensity": 37, "raman_active": false, "kinetic_energy": "O 91%", "motion": "stretches Ca–O"}, {"frequency_cm-1": 475, "symmetry": "B1u (∥ c)", "relative_intensity": 19, "raman_active": false, "kinetic_energy": "O 96%", "motion": "stretches Ca–O"}]}}, "structure": {"cell": {"a": 3.251, "b": 4.703, "c": 9.702}, "sites": [["Ca", "4i", 0, 0, 0.3353], ["Zn", "2a", 0, 0, 0], ["O", "2d", 0.5, 0, 0.5], ["O", "4j", 0.5, 0, 0.1529]], "relaxed_in": "r²SCAN", "starting_structure": "a calculated one from the Alexandria database"}, "ground_state": {"method": "r²SCAN", "program": "dft", "energy_above_hull_meV_per_atom": 90, "magnetic_order": "none"}, "notes_on_the_results": {"notes": ["The second strongest line, at 256 cm⁻¹, is 98% as strong as the strongest, so a small error could make them change places. No line or strength counts as a value, since the structure is unstable.", "The Born charges, as means over directions and each element's atoms, are 2.38 for Ca, 2.36 for Zn and −2.37 for O.", "An imaginary frequency means that in r²SCAN the crystal would distort along that vibration. Moving the atoms along the vibration at 126i cm⁻¹ would lower the space group to Imm2.", "The remaining notes are on the crystal's structure and ground state.", "The crystal's relaxation began in space group C2/m with 6 atoms in the primitive cell, and ended within 0.03 Å of the higher symmetry of space group Immm."]}, "run_times": {"this_property": ["r²SCAN DFPT Γ-point phonons, permittivity and Born charges with their ground state (6 atoms, 128 k-points, further k-points of its own for the field's response): 5 s on 16 vCPUs (AMD EPYC)."]}}